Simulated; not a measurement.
{"formula": "Li2BiPuO6", "space_group": "R-3", "property": "magnetic ground state among collinear orders", "method": {"name": "r²SCAN", "program": "dft", "known_error": "On compounds of Ce, Yb and the actinides in our tests, it told rightly whether a magnet has a net moment or is an antiferromagnet in 29 of 41, and gave moments to 30 of 43 that have no magnetic order."}, "notes": ["The moments are spins alone, and a site's is that within a sphere whose radius is about 0.4 of its atom's shortest bond.", "The values with spin–orbit coupling rest on a further run, with no atom moved and the spins started along c. All the others leave it out. A small change in an actinide's spin doesn't show that the coupling matters little.", "A partly filled 5f shell has several states in r²SCAN, and a calculation can end in one that is up to 0.1 eV per atom above the lowest, with another gap and another ranking of the magnetic orders.", "The moments on plutonium are the spins alone, without the orbital moment, which opposes the spin and is usually as large or larger. The real moments on plutonium, and their order, may be quite different, or they may vanish.", "r²SCAN puts the filled 5f levels of plutonium too high and the empty ones too low, so the real gap may be much wider than r²SCAN's, as it was by 1.5 to 2 eV in our tests of three dioxides.", "With spin–orbit coupling a gap in r²SCAN is usually too narrow, so it needn't be nearer the real one than the gap without."], "caution": "Some of these results are doubtful; see the notes after them.", "structure": {"cell": {"a": 5.327, "c": 15.765}, "sites": [["Li", "6c", 0, 0, 0.2008], ["Bi", "3a", 0, 0, 0], ["Pu", "3b", 0, 0, 0.5], ["O", "18f", 0.0136, 0.3613, 0.2374]], "relaxed_in": "r²SCAN", "starting_structure": "a calculated one from the Alexandria database"}, "values": {"magnetic_order": "antiferromagnetic", "kind_of_order_is_decided_in_this_method": true, "net_moment_μB_per_formula_unit": 0.0, "site_moments_μB": {"Pu": [1.22, -1.22], "O": [0.06, -0.06]}, "with_spin_orbit": {"sizes_of_spin_moments_μB": {"Pu": 1.11}}, "without_it_on_the_same_k_points": {"sizes_of_spin_moments_μB": {"Pu": 1.22}}, "list_of_orders": [{"order": "the ground state's order (spins opposed in none of the Pu–Pu pairs at 5.33 Å and all at 6.09 Å)", "energy_meV_per_magnetic_atom": -5.2}, {"order": "spins opposed in 2/3 of the Pu–Pu pairs at 5.33 Å and 1/3 at 6.09 Å", "energy_meV_per_magnetic_atom": -5.0}, {"order": "spins opposed in 2/3 of the Pu–Pu pairs at 5.33 Å and 2/3 at 6.09 Å", "energy_meV_per_magnetic_atom": -1.3}, {"order": "parallel spins", "energy_meV_per_magnetic_atom": 0}]}, "ground_state": {"method": "r²SCAN", "program": "dft", "energy_above_hull_meV_per_atom": 42}, "notes_on_the_results": {"notes": ["By their coarse meshes of k-points, the list's energies can be several meV off.", "Spins are parallel out to 5.33 Å, and opposed in all of the Pu–Pu pairs at 6.09 Å and in all at 8.09 Å. The spins form alternating (001) layers, 5.3 Å apart.", "This is the lowest state found from five collinear starts. The list's distances and energies, per Pu, are from rougher runs with fewer k-points, on the structure relaxed from parallel spins. With the full k-points, and relaxed only where that promised a gain, this state lies 5.1 meV per Pu below parallel spins. Relaxing this order promised next to no gain, so its structure is the one to which the parallel start relaxed. The list leaves out the state without moments, which lies at +701."]}}